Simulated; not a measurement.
{"formula": "KAuPSeS2", "space_group": "C2/m", "property": "effective masses", "method": {"name": "r²SCAN+rVV10 without spin–orbit coupling or phonons, as the bare bands' conductivity masses, averaged over each edge's carriers at 300 K", "program": "The DFT code and BoltzTraP2 26.3.1", "known_error": "In our tests against HSE06 with spin–orbit coupling, r²SCAN's mean masses were 8% off for the electrons of 12 semiconductors and 13% off for the holes of nine, which were mostly too light."}, "notes": ["A carrier's mass is the harmonic mean over directions.", "The distance to the next band is the least at one k-point, among the states within 0.1 eV of the edge.", "Spin–orbit coupling on its heavy atoms can change the masses markedly.", "Coordinates of k are in the reciprocal axes of the conventional cell.", "The remaining notes are on the crystal's structure and ground state.", "The gap in r²SCAN+rVV10 is typically 20 to 30% too narrow, by our tests."], "values": {"electron_mass_mₑ": 0.34, "electron_masses_by_direction_mₑ": {"along b": 0.21, "at 4° from c": 0.32, "at 4° from the normal to the bc plane": 1.3}, "electron_density_of_states_mass_mₑ": 0.7, "effective_density_of_conduction_states_at_300_K_per_cm3": 1.5e+19, "conduction_bottom_at": "near k = (0.33, 0, −0.53)", "distance_to_the_next_conduction_band_eV": 0.66, "hole_mass_mₑ": 0.89, "hole_masses_by_direction_mₑ": {"along b": 0.57, "at 9° from the normal to the bc plane": 1.0, "at 9° from c": 1.6}, "hole_density_of_states_mass_mₑ": 1.3, "effective_density_of_valence_states_at_300_K_per_cm3": 3.6e+19, "valence_top_at": "zone-boundary point k = (1, 0, −0.5)", "distance_to_the_next_valence_band_eV": 0.16}, "structure": {"cell": {"a": 12.072, "b": 6.875, "c": 7.892, "beta": 115.69}, "sites": [["K", "4i", 0.2041, 0, 0.7219], ["Au", "4g", 0, 0.2449, 0], ["P", "4i", 0.4735, 0, 0.3445], ["Se", "4i", 0.2778, 0, 0.1893], ["S", "8j", 0.0619, 0.2513, 0.3204]], "relaxed_in": "r²SCAN+rVV10", "starting_structure": "a calculated one from the Open Quantum Materials Database"}, "ground_state": {"method": "r²SCAN+rVV10", "program": "dft", "energy_above_hull_meV_per_atom": 2, "magnetic_order": "none"}, "run_times": {"this_property": ["r²SCAN+rVV10 single point with band energies, 6 runs (12 atoms, 30 k-points): from 7 s (bands at 55 k-points) to 18 s (bands at 251 k-points) on 16 vCPUs, summing to 68 s.", "r²SCAN+rVV10 single point with band energies (12 atoms, 30 k-points, bands at 1 k-point): 14 s on 4 vCPUs (Intel Xeon).", "BoltzTraP2, band interpolation and Boltzmann transport (12 atoms, 4 bands, 740 irreducible k-points): 28 s on 4 vCPUs (AMD EPYC).", "Together these used 21 vCPU-minutes."]}}